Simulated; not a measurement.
{"formula": "DyRu2P2", "space_group": "I4/mmm", "property": "optical response and colour of a metal", "method": {"name": "r²SCAN", "program": "our DFT code", "known_error": "In our tests on 21 metals, its reflectance near 633 nm missed the measured one by 4 percentage points in the median, but by 19 to 28 in copper, TiN and AuAl₂, and in an earlier test by 38 in VN."}, "notes": ["The spectrum is that of independent particles, without local fields or spin–orbit coupling. The free electrons' damping isn't calculated, but taken as 0.1 eV. The transitions between bands are smeared by 0.1 eV, and their lifetimes, which would smooth peaks and dips, are left out.", "A reflectance is a flat surface's at normal incidence, and the colour is that of its mirror reflection in daylight. They and ε are means over polarisations. The film is free-standing and has that mean ε, and the sunlight is AM1.5G. The sphere is far smaller than the wavelength, and a value for a range is a mean over photon energy.", "The 4f electrons of Dy are held in the core, so every transition from or to them is missing.", "The lowest plasmon is taken as the first energy at which ε₁ rises through zero with an ε₂ under 2, or under 5 if that zero is sharp. The strongest peak of energy loss can lie far higher. Over 8 eV ε₁ often grazes zero, so the plasmon can be many eV wide, and another zero could have counted. Its energy hasn't been tested against measurement.", "The remaining notes are on the crystal's structure and ground state.", "Dy is calculated as trivalent, with its 4f electrons held in the core, so their moment and levels are left out. Its PAW file is pslibrary's, regenerated with an added f projector that was set by agreement with VASP."], "values": {"unscreened_plasma_energy_of_free_electrons_eV": 4.38, "least_unscreened_plasma_energy_over_polarisations_eV": 3.78, "polarisation_of_plasmon_and_onset": "along c", "lowest_plasmon_eV": 20.81, "interband_onset_eV": null, "reflectance_percent": {"450 nm": 40, "550 nm": 45, "633 nm": 47, "650 nm": 47}, "permittivity_at_633_nm": {"ε1": 4.9, "ε2": 14}, "interband_ε2": {"0.5 eV": 27, "0.75 eV": 23, "1 eV": 25, "1.25 eV": 21, "1.5 eV": 16, "2 eV": 14, "3 eV": 12, "5 eV": 11}, "colour_CIELAB": {"L*": 73, "a*": 1, "b*": 5, "C*": 5}, "sunlight_absorbed_by_an_opaque_piece_percent": 48, "daylight_through_a_10_nm_film_percent": 32, "width_of_hyperbolic_range_eV": 0.0, "absorption_of_a_small_sphere_in_water_um2_per_um3": {"400 to 700 nm": 16, "700 to 1350 nm": 5.8}, "mean_interband_ε2_from_800_to_2500_nm": 22}, "structure": {"cell": {"a": 4.029, "c": 9.526}, "sites": [["Dy", "2a", 0, 0, 0], ["Ru", "4d", 0, 0.5, 0.25], ["P", "4e", 0, 0, 0.3746]], "relaxed_in": "r²SCAN", "starting_structure": "a calculated one from the Materials Project"}, "ground_state": {"method": "r²SCAN", "program": "our DFT code", "energy_above_hull_meV_per_atom": 0, "magnetic_order_without_4f_moments": "none"}, "notes_on_the_results": {"notes": ["The free electrons' plasma energy is 4.38 eV (3.8 across c and 5.4 along c). The plasmon is given for light polarised along c, where the crystal conducts best. That polarisation's ε₁ first rises through zero at 2.50 eV, but with an ε₂ of 6.0 that is too damped to count as a plasmon. The lowest zero that is sharp, or has little loss, is the plasmon at 20.81 eV.", "Up to 8 eV, the mean ε₂ of the transitions between bands has local peaks of 13 at 4.6 eV and 10 at 7.3 eV. For light polarised along c, the ε₂ of the transitions between bands is already over 1 at 0.3 eV, the lowest energy that is looked at, so no onset is given. A clear window, in which it stays under 1 just above the plasmon, is looked for only where the plasmon lies under 5 eV.", "At 633 nm, by axis, ε is 9.1 + 16i across c and −3.6 + 11i along c. Depending on the polarisation, it reflects 44% across c and 52% along c, a contrast of 7 points by the unrounded values.", "The absorption of a small sphere of it in water has no strong, clear peak between 0.5 and 5 eV, but rises to 39 μm² per μm³ by 5 eV. The sphere's plasmon needs ε₁ near −3.5 and a small ε₂.", "From 0.79 eV to 2.50 eV, ε₁ is negative for one polarisation and positive for another, and that is the widest of several such stretches. But to count as hyperbolic it has to be larger in size than ε₂ in both, and no such range is 0.05 eV wide. Within that stretch it comes nearest at 1.24 eV, where ε is 9.9 + 20i across c and −28 + 25i along c."]}, "run_times": {"this_property": ["Our DFT code, r²SCAN single point with independent-particle optics (5 atoms, 864 k-points, 40 empty bands): 3.2 min on 4 vCPUs (AMD EPYC)."]}}